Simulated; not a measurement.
{"formula": "CrAu6Al2", "space_group": "Fmmm", "property": "magnetic ground state among collinear orders", "method": {"name": "r²SCAN", "program": "dft", "known_error": "On metals of V to Ni other than oxides and halides in our tests, it told rightly whether a magnet has a net moment or is an antiferromagnet in 82 of 96, made strong magnets' net moments 14% too large on average, and gave moments to 13 of 22 that have no magnetic order. Its competing phases and elements may have used any of our builds. Put on one zero, their energies agreed within 0.13 meV per atom in nine of ten, but about one magnetic run in fifty ended in another state."}, "notes": ["The moments are spins alone, and a site's is that within a sphere whose radius is about 0.4 of its atom's shortest bond.", "The values with spin–orbit coupling rest on a further run, with no atom moved and the spins started along c. All the others leave it out.", "r²SCAN puts the magnetic metals Cr, Fe and Co too low in energy beside many of their compounds, so one that has been made can seem unstable, most of all where that element is among its competing phases.", "Plain r²SCAN's moments in the antiferromagnetic metals that we tested were about right where the measured ones are large, but 1 to 2 μB too high where those are about 2 μB or less. Plain r²SCAN also gives moments, small or large, to many metals that have no magnetic order."], "caution": "Some of these results are doubtful; see the notes after them.", "values": {"magnetic_order": "antiferromagnetic", "kind_of_order_is_decided_in_this_method": true, "net_moment_μB_per_formula_unit": 0.0, "site_moments_μB": {"Cr": [3.56, -3.56]}, "with_spin_orbit": {"sizes_of_spin_moments_μB": {"Cr": 3.53}}, "without_it_on_the_same_k_points": {"sizes_of_spin_moments_μB": {"Cr": 3.55}}, "list_of_orders": [{"order": "the ground state's order (spins opposed in none of the Cr–Cr pairs at 4.68 Å, none at 5.08 Å and all at 7.42 Å)", "energy_meV_per_magnetic_atom": -65}, {"order": "spins opposed in none of the Cr–Cr pairs at 4.68 Å, all at 5.08 Å and none at 7.42 Å", "energy_meV_per_magnetic_atom": -38}, {"order": "spins opposed in all of the Cr–Cr pairs at 4.68 Å, half at 5.08 Å and half at 7.42 Å", "energy_meV_per_magnetic_atom": -19.4}, {"order": "parallel spins", "energy_meV_per_magnetic_atom": 0}]}, "structure": {"cell": {"a": 4.661, "b": 9.044, "c": 14.086}, "sites": [["Cr", "4a", 0, 0, 0], ["Au", "8h", 0, 0.3387, 0], ["Au", "16m", 0, 0.1536, 0.1709], ["Al", "8i", 0, 0, 0.342]], "relaxed_in": "r²SCAN", "starting_structure": "a calculated one from the Alexandria database"}, "ground_state": {"method": "r²SCAN", "program": "dft", "energy_above_hull_meV_per_atom": 2}, "notes_on_the_results": {"notes": ["By their coarse meshes of k-points, the list's energies can be several meV off.", "Spins are parallel out to 5.09 Å, and opposed in all of the Cr–Cr pairs at 7.42 Å and in none at 8.33 Å. The spins form alternating (001) layers, 7.0 Å apart.", "This is the lowest state found from five collinear starts. The list's distances and energies, per Cr, are from rougher runs with fewer k-points, on the structure relaxed from parallel spins. With the two compared states relaxed and with the full k-points, this state lies 58 meV per Cr below parallel spins. The list leaves out further states, from +6.0 up."]}}